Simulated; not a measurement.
{"formula": "Zr2Fe2GeSiC", "space_group": "Cm", "property": "relaxed structure and formation energy", "method": {"name": "r²SCAN", "program": "dft", "known_error": "On magnetic metals in our tests, it missed measured formation enthalpies by 0.08 eV per atom and volumes by 2% on average. Its competing phases and elements may have used any of our builds. Put on one zero, their energies agreed within 0.13 meV per atom in nine of ten, but about one magnetic run in fifty ended in another state."}, "notes": ["A learned potential took the relaxation's first steps, and DFT finished it. No distortion of lower symmetry was looked for, except any that an order of spins or orbitals brings, so the crystal may be unstable against one.", "The hull is built from a list of measured and predicted phases of these elements, in the same method. Most of those were relaxed by a learned potential and then loosely by DFT, which in a few left the potential's cell as it was.", "In our tests the cohesive energies of 22 transition metals missed by 0.4 eV per atom on average, and a compound carries its elements' errors in proportion.", "The states at the Fermi level are averaged over about 0.1 eV.", "A label such as Zr1 counts that element's sites, in the structure's order.", "Our list of phases has no other structure of this formula, so none was compared.", "r²SCAN puts the magnetic metals Cr, Fe and Co too low in energy beside many of their compounds, so one that has been made can seem unstable, most of all where that element is among its competing phases. In our tests, the formation energies of CoSb, Co₂P, Zr₂Co, HfCo₂, FeGe, FeSi and Cr₃Si lay about 0.1 to 0.2 eV per atom above measured ones, but those of Pt's alloys with Cr or Fe (CrPt₃, FePt, FePt₃ and Fe₃Pt) lay about as far below.", "r²SCAN can give a metal moments that are too large, or that the real one lacks, and can choose the wrong order."], "structure": {"cell": {"a": 10.226, "b": 3.608, "c": 6.588, "beta": 124.24}, "sites": [["Zr", "2a", 0, 0, 0], ["Zr", "2a", 0.1288, 0, 0.5736], ["Fe", "2a", 0.3554, 0, 0.1907], ["Fe", "2a", 0.7672, 0, 0.3627], ["Ge", "2a", 0.4239, 0, 0.6225], ["Si", "2a", 0.7074, 0, 0.9509], ["C", "2a", 0.5632, 0, 0.2849]], "relaxed_in": "r²SCAN", "before_relaxation": {"source": "a calculated one from the Open Quantum Materials Database", "space_group": "Cm", "cell": {"a": 10.209, "b": 3.747, "c": 6.495, "beta": 127.42}, "sites": [["Zr", "2a", 0, 0, 0], ["Zr", "2a", 0.1232, 0, 0.5827], ["Fe", "2a", 0.3547, 0, 0.1891], ["Fe", "2a", 0.7597, 0, 0.3722], ["Ge", "2a", 0.4098, 0, 0.6036], ["Si", "2a", 0.719, 0, 0.9832], ["C", "2a", 0.559, 0, 0.2871]]}}, "values": {"formation_energy_eV_per_atom": -0.579, "energy_above_hull_meV_per_atom": 65, "cohesive_energy_eV_per_atom": 5.85, "band_gap_eV": 0.0, "states_at_fermi_level_per_eV_per_atom": 0.29, "unenhanced_sommerfeld_coefficient_mJ_per_K2_per_mol_of_atoms": 0.68, "density_g_per_cm3": 6.72, "volume_Å3_per_atom": 14.35, "magnetic_order": "antiferromagnetic", "kind_of_order_is_decided_in_this_method": true, "net_moment_μB_per_formula_unit": 0.0, "dimensions_of_bonding": 3, "is_polar": true, "nearest_neighbours_Å": {"Fe–C": 1.85, "Fe–Si": 2.31, "Fe–Ge": 2.38, "Zr–C": 2.41}, "neighbours": {"Zr1": "2 C at 2.41 Å (97° apart), 2 Ge at 2.80 Å, 3 Si (1 at 2.82 and 2 at 2.94 Å), 6 Fe at 3.01 to 3.47 Å and 6 Zr at 3.23 to 3.71 Å", "Zr2": "2 C at 2.43 Å (96° apart), 2 Si at 2.80 Å, 3 Ge (1 at 2.85 and 2 at 2.92 Å), 6 Fe at 3.07 to 3.36 Å and 6 Zr at 3.23 to 3.71 Å", "Fe1": "1 C at 1.85 Å, 2 Si at 2.31 Å, 1 Ge at 2.52 Å, 2 Fe at 2.55 Å and 6 Zr at 3.02 to 3.36 Å", "Fe2": "1 C at 1.85 Å, 2 Ge at 2.38 Å, 1 Si at 2.42 Å, 2 Fe at 2.55 Å and 5 Zr (2 at 3.01, 2 at 3.07 and 1 at 3.13 Å)", "Ge": "3 Fe (2 at 2.38 and 1 at 2.52 Å), 1 Si at 2.46 Å and 5 Zr (2 at 2.80, 1 at 2.85 and 2 at 2.92 Å)", "Si": "3 Fe (2 at 2.31 and 1 at 2.42 Å), 1 Ge at 2.46 Å and 5 Zr (2 at 2.80, 1 at 2.82 and 2 at 2.94 Å)", "C": "2 Fe at 1.85 Å (177° apart) and 4 Zr (2 at 2.41 and 2 at 2.43 Å) [CFe₂Zr₄ octahedron, angles 84 to 97°]"}, "shortest_distances_of_other_pairs_Å": {"Ge–Ge": 3.61, "Si–Si": 3.61}, "lowest_mixture_of_other_formulas": [{"formula": "Zr4GeC3", "space_group": "P6_3/mmc", "share_of_atoms": 0.381, "formation_energy_eV_per_atom": -0.979, "structure_is_from": "OQMD"}, {"formula": "Fe3Si", "space_group": "Pm-3n", "share_of_atoms": 0.286, "formation_energy_eV_per_atom": -0.217, "structure_is_from": "our own calculations"}, {"formula": "ZrFe2Si2", "space_group": "I4/mmm", "share_of_atoms": 0.179, "formation_energy_eV_per_atom": -0.563, "structure_is_from": "the Materials Project"}, {"formula": "ZrGe2", "space_group": "Cmcm", "share_of_atoms": 0.107, "formation_energy_eV_per_atom": -0.625, "structure_is_from": "the Materials Project"}, {"formula": "ZrGe", "space_group": "Pnma", "share_of_atoms": 0.048, "formation_energy_eV_per_atom": -0.875, "structure_is_from": "the Materials Project"}], "energy_above_that_mixture_meV_per_atom": 65}, "notes_on_the_results": {"notes": ["The formation energy is relative to ω-Zr (lower in r²SCAN than its usual form), ferromagnetic bcc Fe, diamond Ge, diamond Si and graphite.", "The Fe₃Si in the mixture lies 15 meV per atom below a measured form, which is in space group Fm-3m (COD 9015475).", "It has no gap, as the valence and conduction bands overlap, by at least 0.40 eV."]}, "run_times": {"relaxation_and_ground_state": ["The learned potential PET-OMat, first guess at the structure, which DFT may not use (7 atoms): 9 s on 4 vCPUs (AMD EPYC).", "r²SCAN single point (7 atoms, 96 k-points, spin-polarised): 2.8 min on 4 vCPUs (AMD EPYC).", "r²SCAN single point (14 atoms, 240 k-points, spin-polarised, light settings): 3.0 min on 16 vCPUs (AMD EPYC).", "r²SCAN relaxation, 15 runs: from 15 s (14 atoms, 200 k-points, spin-polarised, 2 steps) to 2.5 min (14 atoms, 245 k-points, spin-polarised, 11 steps) on 16 vCPUs (AMD EPYC), summing to 11 min.", "r²SCAN single point (7 atoms, 450 k-points, light settings): 16 s on 4 vCPUs (AMD EPYC).", "r²SCAN single point, 33 runs (spin-polarised): from 8 s (7 atoms, 450 k-points, light settings) to 59 s (14 atoms, 270 k-points, light settings) on 16 vCPUs (AMD EPYC), summing to 12 min.", "r²SCAN single point with band energies, 3 runs (14 atoms, 420 k-points, spin-polarised): from 28 s (bands at 56 k-points) to 60 s (bands at 316 k-points) on 16 vCPUs (AMD EPYC), summing to 2.0 min.", "Together these used 7.8 vCPU-hours."]}}